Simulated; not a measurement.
{"series": "Knocking atoms off fluorinated monoclinic HfO₂(-111), with 18.3 F per nm², then modified (O replaced by 2 F: 3 in the cell, or 2.3 per nm²), along the normal", "what_changes": "the kicked atoms", "about": "These values are gathered from the members' own records, and the series may have further members that aren't given here. A pair of members is compared in the methods that have both. The methods disagree on it if two put it in opposite orders, each by more than any stated margin, and it's otherwise too close to tell if one is within that margin. Signs are counted likewise. A percentage is null where the mean size is within the margin. Agreement between methods doesn't show that they're right.", "quantities": [{"quantity": "the least kick that takes it off, in eV", "methods_and_checks": ["Molecular dynamics in r²SCAN in VASP, on few k-points, with each threshold found to within 3%. Where surfaces are compared, each has one site, chosen for its few bonds to the host, and beside a foreign atom if any is. It needn't be the easiest site. A group's atoms all get the same velocity, and the threshold for a recoil of just one of them could be quite different. A sample was searched again in other functionals. Three thresholds in r²SCAN were checked against electron-beam damage. A threshold's largest part is the energy to free an atom, which was checked by 24 elements' cohesive energies, without zero-point or spin–orbit terms. In r²SCAN those are a mean of 0.36 eV (6%) off, and the differences between elements 0.51 eV (25%), of which 94% have the right sign. The three thresholds meet the marks that were set beforehand, and those differences miss theirs, of 20%. Neither check has a surface of this sort, so it's unchecked."], "members": [{"member": "HfF from atom 102, with 5 bonds to F and O", "note": "HfF₃ leaves. Its own record lists doubts.", "r²SCAN": 11.8}, {"member": "HfF₂ from atom 100, with 5 bonds to F", "note": "HfF₄ leaves. After a weaker kick it comes back while moving fast sideways, and might then bounce off. Its own record lists doubts.", "r²SCAN": 9.55}, {"member": "HfF₄ from atom 100, with 5 bonds to F and Hf", "note": "HfF₄ leaves. After a weaker kick it comes back while moving fast sideways, and might then bounce off. Its own record lists doubts.", "r²SCAN": 10.1}]}, {"quantity": "the frozen removal energy, in eV", "methods_and_checks": ["In VASP, on few k-points. The energy to take the kicked atoms far away with every atom frozen, theirs and the slab's, as single points on the r²SCAN structure. The slab and the free atoms are each neutral, and each the lowest that a few starting spins led to. The other methods start from r²SCAN's electronic states, and only rVV10 has long-range dispersion. Nothing relaxes, so it's more than a desorption energy. It can't be measured."], "members": [{"member": "HfF from atom 102, with 5 bonds to F and O", "note": "Its own record lists doubts.", "r²SCAN": 20.79, "r²SCAN+rVV10": 21.05, "PBEsol": 20.26, "RPBE": 18.38, "HSE06": 21.14}, {"member": "HfF₂ from atom 100, with 5 bonds to F", "note": "Its own record lists doubts.", "r²SCAN": 15.6, "r²SCAN+rVV10": 15.85, "PBEsol": 14.78, "RPBE": 13.35, "HSE06": 16.02}, {"member": "HfF₄ from atom 100, with 5 bonds to F and Hf", "note": "Its own record lists doubts.", "r²SCAN": 10.63, "r²SCAN+rVV10": 10.98, "PBEsol": 10.01, "RPBE": 8.53, "HSE06": 10.35}], "agreement": {"margin": 0.1, "all methods": {"on_each_member's_sign": {"agree": 3, "disagree": 0}, "on_each_pair's_order": {"agree": 3, "disagree": 0}}, "r²SCAN+rVV10 against r²SCAN": {"on_each_member's_sign": {"agree": 3, "disagree": 0}, "on_each_pair's_order": {"agree": 3, "disagree": 0}, "mean_difference": 0.287, "mean_absolute_difference_as_percent_of_the_mean_size": 1.8, "mean_absolute_difference_in_changes_between_members_as_percent_of_their_mean_size": 1.0}, "PBEsol against r²SCAN": {"on_each_member's_sign": {"agree": 3, "disagree": 0}, "on_each_pair's_order": {"agree": 3, "disagree": 0}, "mean_difference": -0.657, "mean_absolute_difference_as_percent_of_the_mean_size": 4.2, "mean_absolute_difference_in_changes_between_members_as_percent_of_their_mean_size": 2.9}, "RPBE against r²SCAN": {"on_each_member's_sign": {"agree": 3, "disagree": 0}, "on_each_pair's_order": {"agree": 3, "disagree": 0}, "mean_difference": -2.25, "mean_absolute_difference_as_percent_of_the_mean_size": 14.4, "mean_absolute_difference_in_changes_between_members_as_percent_of_their_mean_size": 3.1}, "HSE06 against r²SCAN": {"on_each_member's_sign": {"agree": 3, "disagree": 0}, "on_each_pair's_order": {"agree": 3, "disagree": 0}, "mean_difference": 0.163, "mean_absolute_difference_as_percent_of_the_mean_size": 2.2, "mean_absolute_difference_in_changes_between_members_as_percent_of_their_mean_size": 6.9}}}]}